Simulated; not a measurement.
{"formula": "YNiBi", "space_group": "F-43m", "property": "surface energy and band edges", "of": {"face": "(1 0 0)", "terminations": ["Ni, with YBi at 1.61 Å beneath it as cut", "YBi, with Ni at 1.61 Å beneath it as cut"]}, "method": {"name": "r²SCAN on a slab, with HSE06 for the band edges that are marked so", "program": "dft", "known_error": "In our tests on ten faces, ionisation energies were on average 0.4 eV off in HSE06 and 0.8 in r²SCAN, and up to 1.1 and 1.7 too low (MgO), and seven faces' affinities 0.3 and 0.4 eV off on average, and up to 0.9 and 1.2; the surface energy is untested."}, "notes": ["The slab has no spin, so any moment that Ni would take up at the face is left out.", "The band edges given are the crystal's own.", "The surface stress is rough: in our test on one face of a metal, it went from 0.8 to 1.9 N/m with the mesh and the thickness.", "The cut breaks 9.6 Ni–Bi (2.79 Å), 9.6 Y–Bi (3.22 Å) and 9.6 Y–Ni (2.79 Å) bonds per nm², for the two new faces together.", "The slab's two sides differ, so its energy and stress are their means, and any pair of numbers is in the order of the terminations.", "The slab is bare and stoichiometric. A learned potential (PET-OMat) chose its cut and starting positions, from which r²SCAN relaxed it, with its middle held. A reconstruction may have been missed.", "The remaining notes are on the crystal's structure and ground state.", "Without spin–orbit coupling, the gap in r²SCAN of a compound of Pb, Bi or Po can be far wider than the real one, as it is in PbTe and Bi₂Te₃."], "caution": "Some of these results are doubtful; see the notes after them.", "values": {"mean_surface_energy_J_per_m2": 1.21, "ionisation_energy_eV": [3.71, 3.33], "electron_affinity_eV": [3.41, 3.02], "ionisation_energy_hse06_eV": [3.69, 3.33], "electron_affinity_hse06_eV": [3.39, 3.03], "work_function_eV": [3.42, 3.03], "mean_tensile_surface_stress_averaged_over_directions_N_per_m": 0.1, "outer_atoms_move_out_from_slab_middle_A": [{"Ni": -0.38}, {"Bi": 0.07, "Y": -0.07}]}, "structure": {"cell": {"a": 6.449}, "sites": [["Y", "4a", 0, 0, 0], ["Ni", "4c", 0.25, 0.25, 0.25], ["Bi", "4b", 0.5, 0.5, 0.5]], "relaxed_in": "r²SCAN", "starting_structure": "a calculated one from the Materials Project", "slab": {"atoms": 21, "thickness_A": 22.6, "surface_cell": {"a": 4.56, "b": 4.56, "gamma": 90.0}}}, "ground_state": {"method": "r²SCAN", "program": "dft", "energy_above_hull_meV_per_atom": 0, "magnetic_order": "none"}, "notes_on_the_results": {"notes": ["The slab has next to no gap, because its faces have states of their own or charge passes between them. Moments or a larger reconstruction could open a gap and lower the energy.", "HSE06 was run on a mesh that is coarse for a slab with no gap, so its band edges are less sure.", "The values leave out spin–orbit coupling, which takes the crystal's gap from 0.31 to 0.22 eV, and can move both band edges.", "Another cut of this face gives 1.19 J/m²."]}, "run_times": {"this_property": ["The learned potential PET-OMat, first guess at the structure, which DFT may not use (3 atoms): 8 s on 4 vCPUs (AMD EPYC).", "The learned potential PET-OMat, screening and relaxations of candidate slabs, 3 runs (at most 128 atoms): from 25 s (1 face) to 1.7 min (8 faces) on 16 vCPUs (AMD EPYC), summing to 2.6 min.", "r²SCAN relaxation in a fixed cell, 11 runs (cell with vacuum): from 9 s (15 atoms, 25 k-points, 4 steps) to 74 s (30 atoms, 48 k-points, 4 steps) on 16 vCPUs (AMD EPYC), summing to 6.1 min.", "r²SCAN relaxation in a fixed cell (12 atoms, 25 k-points, cell with vacuum, 4 steps): 20 s on 4 vCPUs (AMD EPYC).", "r²SCAN single point, 9 runs (cell with vacuum): from 22 s (18 atoms, 144 k-points) to 84 s (30 atoms, 108 k-points) on 16 vCPUs (AMD EPYC), summing to 7.1 min.", "r²SCAN single point, 13 runs: from 10 s (3 atoms, 490 k-points) to 2.1 min (3 atoms, 3,132 k-points) on 4 vCPUs (AMD EPYC), summing to 9.8 min.", "r²SCAN single point with band energies, 3 runs (cell with vacuum): from 67 s (21 atoms, 144 k-points, bands at 28 k-points) to 2.1 min (30 atoms, 108 k-points, bands at 22 k-points) on 16 vCPUs (AMD EPYC), summing to 4.8 min.", "r²SCAN single point with band energies, 2 runs (3 atoms, bands at 1 k-point): 4 s (6×6×6 k-mesh) and 4 s (7×7×7 k-mesh) on 4 vCPUs (AMD EPYC).", "HSE06 single point (3 atoms, 6×6×6 k-mesh): 9 s on 16 vCPUs (AMD EPYC).", "HSE06 single point, 4 runs (cell with vacuum): from 2.0 min (12 atoms, 25 k-points) to 65 min (30 atoms, 16 k-points) on 16 vCPUs (AMD EPYC), summing to 89 min.", "Together these used 30 vCPU-hours.", "These runs were for 4 cuts of its faces together."]}}